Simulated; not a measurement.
{"formula": "K2Ag2NpS4", "space_group": "C2/m", "property": "altermagnetism and spin splitting", "method": {"name": "r²SCAN", "program": "dft", "known_error": "Its classing of a given order agreed with a second analysis for all 137 antiferromagnets in our tests, so it is as sure as the calculated order and structure."}, "notes": ["These values belong to the calculated collinear order, which may well not be the real one, and another order would have others.", "The values leave out spin–orbit coupling.", "The remaining notes are on the crystal's structure and ground state.", "A partly filled 5f shell has several states in r²SCAN, and a calculation can end in one that is up to 0.1 eV per atom above the lowest, with another gap and another ranking of the magnetic orders.", "The moments on neptunium are the spins alone, without the orbital moment, which opposes the spin and is usually as large or larger. The real moments on neptunium, and their order, may be quite different, or they may vanish.", "r²SCAN puts the filled 5f levels of neptunium too high and the empty ones too low, so the real gap may be much wider than r²SCAN's.", "r²SCAN can choose the wrong magnetic order, or give one to a crystal that really has none."], "structure": {"cell": {"a": 14.94, "b": 4.103, "c": 7.67, "beta": 111.01}, "sites": [["K", "4i", 0.1361, 0, 0.5667], ["Ag", "4i", 0.3195, 0, 0.0189], ["Np", "2a", 0, 0, 0], ["S", "4i", 0.1926, 0, 0.1943], ["S", "4i", 0.4911, 0, 0.2364]], "relaxed_in": "r²SCAN", "starting_structure": "a calculated one from the Alexandria database"}, "values": {"is_altermagnet": false, "largest_spin_moment_within_a_sphere_μB": 2.99}, "ground_state": {"method": "r²SCAN", "program": "dft", "energy_above_hull_meV_per_atom": 0, "magnetic_order": "antiferromagnetic"}, "notes_on_the_results": {"notes": ["In the calculated order, spins are opposed in all of the Np–Np pairs at 4.10 Å. The real crystal's pattern can be another.", "It isn't an altermagnet, since a translation takes one spin's atoms to the other's, which makes the two spins' bands the same at every k-point. None of the orders that were searched is one."]}}